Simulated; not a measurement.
{"formula": "Nb5Ru6Sb", "space_group": "Immm", "property": "optical response and colour of a metal", "method": {"name": "r²SCAN", "program": "dft", "known_error": "In our tests on 21 metals, its reflectance near 633 nm missed the measured one by 4 percentage points in the median, but by 19 to 28 in copper, TiN and AuAl₂, and in an earlier test by 38 in VN."}, "notes": ["The spectrum is that of independent particles, without local fields or spin–orbit coupling. The free electrons' damping isn't calculated, but taken as 0.1 eV. The transitions between bands are smeared by 0.1 eV, and their lifetimes, which would smooth peaks and dips, are left out.", "A reflectance is a flat surface's at normal incidence, and the colour is that of its mirror reflection in daylight. They and ε are means over polarisations. The film is free-standing and has that mean ε, and the sunlight is AM1.5G. The sphere is far smaller than the wavelength, and a value for a range is a mean over photon energy.", "The lowest plasmon is taken as the first energy at which ε₁ rises through zero with an ε₂ under 2, or under 5 if that zero is sharp. The strongest peak of energy loss can lie far higher. Over 8 eV ε₁ often grazes zero, so the plasmon can be many eV wide, and another zero could have counted. Its energy hasn't been tested against measurement."], "structure": {"cell": {"a": 4.321, "b": 6.898, "c": 12.767}, "sites": [["Nb", "2a", 0, 0, 0], ["Nb", "4i", 0, 0, 0.3202], ["Nb", "4j", 0.5, 0, 0.1446], ["Ru", "4h", 0, 0.2232, 0.5], ["Ru", "8l", 0, 0.2662, 0.1698], ["Sb", "2d", 0.5, 0, 0.5]], "relaxed_in": "r²SCAN", "starting_structure": "a calculated one from the Alexandria database"}, "values": {"unscreened_plasma_energy_of_free_electrons_eV": 2.97, "least_unscreened_plasma_energy_over_polarisations_eV": 2.0, "polarisation_of_plasmon_and_onset": "along a", "lowest_plasmon_eV": 23.18, "interband_onset_eV": null, "reflectance_percent": {"450 nm": 59, "550 nm": 59, "633 nm": 59, "650 nm": 59}, "permittivity_at_633_nm": {"ε1": 15, "ε2": 36}, "interband_ε2": {"0.5 eV": 46, "0.75 eV": 38, "1 eV": 37, "1.25 eV": 36, "1.5 eV": 37, "2 eV": 36, "3 eV": 31, "5 eV": 14}, "colour_CIELAB": {"L*": 81, "a*": 0, "b*": -1, "C*": 1}, "sunlight_absorbed_by_an_opaque_piece_percent": 41, "daylight_through_a_10_nm_film_percent": 11, "width_of_hyperbolic_range_eV": 0.0, "absorption_of_a_small_sphere_in_water_um2_per_um3": {"400 to 700 nm": 7.0, "700 to 1350 nm": 2.8}, "mean_interband_ε2_from_800_to_2500_nm": 37}, "ground_state": {"method": "r²SCAN", "program": "dft", "energy_above_hull_meV_per_atom": 75, "magnetic_order": "none"}, "notes_on_the_results": {"notes": ["The free electrons' plasma energy is 2.97 eV (3.5 along a, 3.2 along b and 2.0 along c). The plasmon is given for light polarised along a, where the crystal conducts best. That polarisation's ε₁ first rises through zero at 0.52 eV, but with an ε₂ of 37 that is too damped to count as a plasmon. The lowest zero that is sharp, or has little loss, is the plasmon at 23.18 eV.", "For light polarised along a, the ε₂ of the transitions between bands is already over 1 at 0.3 eV, the lowest energy that is looked at, so no onset is given. A clear window, in which it stays under 1 just above the plasmon, is looked for only where the plasmon lies under 5 eV.", "At 633 nm, depending on the polarisation, it reflects 60% along a, 57% along b and 59% along c, a contrast of 3 points.", "The absorption of a small sphere of it in water has no strong, clear peak between 0.5 and 5 eV, but rises to 34 μm² per μm³ by 5 eV. The sphere's plasmon needs ε₁ near −3.5 and a small ε₂.", "From 2.90 eV to 3.40 eV, ε₁ is negative for one polarisation and positive for another, and that is the widest of several such stretches. But to count as hyperbolic it has to be larger in size than ε₂ in both, and no such range is 0.05 eV wide. Within that stretch it comes nearest at 3.04 eV, where ε is −1.2 + 29i along a, 2.5 + 32i along b and −2.4 + 30i along c."]}, "run_times": {"this_property": ["r²SCAN single point with independent-particle optics (12 atoms, 320 k-points, 160-point k-mesh for the optics, 203 bands, k·p interpolation between the k-points): 4.5 min on 4 vCPUs (Intel Xeon)."]}}